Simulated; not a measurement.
{"formula": "WNi4Pt3", "space_group": "C2/m", "property": "magnetic ground state among collinear orders", "method": {"name": "r²SCAN", "program": "dft", "known_error": "On metals of V to Ni other than oxides and halides in our tests, it told rightly whether a magnet has a net moment or is an antiferromagnet in 82 of 96, made strong magnets' net moments 14% too large on average, and gave moments to 13 of 22 that have no magnetic order. Its competing phases and elements may have used any of our builds. Put on one zero, their energies agreed within 0.13 meV per atom in nine of ten, but about one magnetic run in fifty ended in another state."}, "notes": ["The moments are spins alone, and a site's is that within a sphere whose radius is about 0.4 of its atom's shortest bond.", "A label such as Ni1 counts that element's sites, in the structure's order.", "The values with spin–orbit coupling rest on a further run, with no atom moved and the spins started along c. All the others leave it out.", "Plain r²SCAN's moments in the antiferromagnetic metals that we tested were about right where the measured ones are large, but 1 to 2 μB too high where those are about 2 μB or less. Plain r²SCAN also gives moments, small or large, to many metals that have no magnetic order."], "caution": "Some of these results are doubtful; see the notes after them.", "values": {"magnetic_order": "antiferromagnetic", "kind_of_order_is_decided_in_this_method": false, "net_moment_μB_per_formula_unit": 0.0, "site_moments_μB": {"Ni1": [0.07, -0.07], "Ni2": [0.4, -0.4], "Pt1": [0.16, -0.16], "Pt2": [0.05, -0.05]}, "with_spin_orbit": {"sizes_of_spin_moments_μB": {"Ni": {"from": 0.05, "to": 0.28}}}, "without_it_on_the_same_k_points": {"sizes_of_spin_moments_μB": {"Ni": {"from": 0.06, "to": 0.36}}}, "list_of_orders": [{"order": "the ground state's order (spins opposed in 1/3 of the Ni2–Ni2 pairs at 5.19 Å)", "energy_meV_per_magnetic_atom": -2.7}, {"order": "parallel spins", "energy_meV_per_magnetic_atom": 0}, {"order": "no moments", "energy_meV_per_magnetic_atom": 10.5}]}, "structure": {"cell": {"a": 8.156, "b": 3.771, "c": 7.614, "beta": 117.83}, "sites": [["W", "2a", 0, 0, 0], ["Ni", "4i", 0.2489, 0, 0.8786], ["Ni", "4i", 0.2524, 0, 0.3692], ["Pt", "2c", 0, 0, 0.5], ["Pt", "4i", 0.4964, 0, 0.7571]], "relaxed_in": "r²SCAN", "starting_structure": "a calculated one from the Alexandria database"}, "ground_state": {"method": "r²SCAN", "program": "dft", "energy_above_hull_meV_per_atom": 44}, "notes_on_the_results": {"notes": ["By their coarse meshes of k-points, the list's energies can be several meV off.", "The magnetic order is undecided, since the lowest states are too close to rank with confidence. One of them has a net moment of 0.9 μB per formula unit, and the values are for another. Spins are parallel out to 4.49 Å, and opposed in 1/3 of the Ni2–Ni2 pairs at 5.19 Å and in none at 5.34 Å. The spins form (001) layers 1.8 to 5.0 Å apart, two up and two down. DFT often gives a metal weak moments that the real one lacks, so this one's may not be real.", "This is the lowest state found from 14 collinear starts. The list's distances and energies, per magnetic atom, are from rougher runs with fewer k-points, on the structure relaxed from parallel spins. With the full k-points, and relaxed only where that promised a gain, this state lies 1.1 meV per magnetic atom below parallel spins. Relaxing this order promised next to no gain, so its structure is the one to which the parallel start relaxed. The atoms that count as magnetic here are half of the Ni."]}}